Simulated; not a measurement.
{"formula": "Pd2Zn3Al2", "space_group": "C2/m", "property": "orbital make-up of the electronic states", "method": {"name": "r²SCAN, with Löwdin's projections of the states", "program": "our DFT code", "known_error": "In our tests on 61 crystals, our DFT code and VASP agreed within 0.05 eV on a centre and 1 point on a share nine times in ten, but another choice of orbitals often changes a share by 10 to 60% of itself, and typically moves a centre by 0.1 eV, or by 0.3 for an early metal's d and 0.7 for a metal's p."}, "notes": ["Our DFT code projects the states on free atoms' orbitals, made orthogonal by Löwdin's method, and our own script averages over energy, so counts and shares are approximate.", "A shell's centre is the mean energy of the middle 80% of its filled states, over all its element's atoms, and its marks are the means around their 10% and 90% points. Its count includes its share of the bonds, so a formally empty shell has one too.", "In our tests against measurement (in arXiv:1505.05245 and arXiv:2007.11150), r²SCAN put the d states of Zn and Cd 1.6 to 3.2 eV too high.", "Energies are from the Fermi level, and states are counted down to −12 eV, or −17 for Zn 3d and Al 3p. A shell may have gaps between its marks, so its centre is a mean and needn't be a level. Weight in a distant band can pull a mark far out, and the centre too.", "Densities of states are of both spins, and are converged to about 5%, except beside narrow peaks and in dips. Those at the Fermi level are averaged over about 0.1 eV, so beside a steep edge they take in its tail."], "caution": "Some of these results are doubtful; see the notes after them.", "values": {"filled_shells": {"Pd 4d": {"electrons_per_atom": 9.4, "centre_eV": -4.16, "lower_mark_eV": -6.1, "upper_mark_eV": -2.6}, "Zn 3d": {"electrons_per_atom": 10.0, "centre_eV": -8.08, "lower_mark_eV": -8.6, "upper_mark_eV": -7.4}, "Al 3p": {"electrons_per_atom": 2.6, "centre_eV": -4.36, "lower_mark_eV": -8.6, "upper_mark_eV": -0.9}}, "states_at_the_fermi_level_per_eV_per_atom": 0.18, "mean_states_per_eV_per_atom_in_ranges_from_the_fermi_level": {"−1.5 to 0 eV": 0.25, "−0.3 to 0 eV": 0.18, "0 to 0.3 eV": 0.19, "0 to 1.5 eV": 0.27}, "shares_at_the_fermi_level_percent": {"Al 3p": 35, "Pd 4d": 17, "Zn 3d": 1, "the rest": 47}, "states_at_the_fermi_level_per_eV_per_atom_of_its_element": {"Pd 4d": 0.11, "Zn 3d": 0.004, "Al 3p": 0.21}}, "structure": {"cell": {"a": 8.796, "b": 3.567, "c": 6.342, "beta": 95.59}, "sites": [["Pd", "4i", 0.4208, 0, 0.2905], ["Zn", "2a", 0, 0, 0], ["Zn", "4i", 0.2889, 0, 0.8648], ["Al", "4i", 0.1366, 0, 0.4201]], "relaxed_in": "r²SCAN", "starting_structure": "a calculated one from the Alexandria database"}, "ground_state": {"method": "r²SCAN", "program": "our DFT code", "energy_above_hull_meV_per_atom": 51, "magnetic_order": "none"}, "notes_on_the_results": {"notes": ["Within 1.5 eV of the Fermi level the density of states, per eV and atom and averaged over about 0.1 eV, is highest (0.35) at +1.45 eV. Within 1.5 eV of the Fermi level it is lowest (0.18) at the Fermi level.", "The rest of the states lies in shells that aren't named, such as most elements' outer s, or in no orbital, as between the atoms. At the Fermi level it is so large that the named shells are a poor description. Most metals' empty p shells aren't projected on, so their neighbours' counts and shares take in part of that weight."]}, "run_times": {"this_property": ["Our DFT code, r²SCAN single point with density of states (7 atoms, 726 k-points, 4,400-point k-mesh for the density of states): 28 s on 16 vCPUs (AMD EPYC)."]}}